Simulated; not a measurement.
{"formula": "ScHf2NbC4", "space_group": "P2/m", "property": "electric field gradients and quadrupole couplings", "method": {"name": "r²SCAN", "program": "dft", "known_error": "In our tests on 74 crystals, 83 quadrupole couplings of various elements lay typically 10% from the measured ones, and within 25% four times in five, though small ones can be far off."}, "notes": ["The gradients are for atoms at rest. Vzz is the tensor's principal value of largest size. A coupling is the size of eQVzz/h, for the isotope's tabulated quadrupole moment Q (Stone, IAEA, INDC(NDS)-0833, 2021). A site's number counts its element's sites in the structure's order.", "Spin–orbit coupling is left out, which can move the gradients at and beside Hf. In our tests it moved some heavy elements' by next to nothing, and Bi's in Bi₂Se₃ by over half."], "structure": {"cell": {"a": 5.608, "b": 3.248, "c": 5.63, "beta": 109.22}, "sites": [["Sc", "1a", 0, 0, 0], ["Hf", "1e", 0.5, 0.5, 0], ["Hf", "1g", 0.5, 0, 0.5], ["Nb", "1f", 0, 0.5, 0.5], ["C", "2m", 0.2455, 0, 0.7436], ["C", "2n", 0.2497, 0.5, 0.2577]], "relaxed_in": "r²SCAN", "starting_structure": "a calculated one from the Alexandria database"}, "values": {"sites": {"Sc": {"Vzz_1e21_V_per_m2": -0.52, "asymmetry": 0.68, "isotope": "45Sc", "quadrupole_coupling_size_MHz": 2.75, "highest_NQR_line_MHz": 0.562}, "Hf1": {"Vzz_1e21_V_per_m2": 3.72, "asymmetry": 0.74, "isotope": "177Hf", "quadrupole_coupling_size_MHz": 303, "highest_NQR_line_MHz": 61.1}, "Hf2": {"Vzz_1e21_V_per_m2": 4.33, "asymmetry": 0.72, "isotope": "177Hf", "quadrupole_coupling_size_MHz": 353, "highest_NQR_line_MHz": 71.4}, "Nb": {"Vzz_1e21_V_per_m2": -3.38, "asymmetry": 0.64, "Vzz_axis": "towards a neighbouring C", "isotope": "93Nb", "quadrupole_coupling_size_MHz": 26.2, "highest_NQR_line_MHz": 4.21}, "C1": {"Vzz_1e21_V_per_m2": -0.39, "asymmetry": 0.07}, "C2": {"Vzz_1e21_V_per_m2": 0.11, "asymmetry": 0.01}}}, "ground_state": {"method": "r²SCAN", "program": "dft", "energy_above_hull_meV_per_atom": 19, "magnetic_order": "none"}, "notes_on_the_results": {"notes": ["By Löwdin's projections, Nb's d orbitals hold 3.78 electrons, and dxy + dx²−y² − (dxz + dyz)/2 − dz² is −0.04, with z along the axis of Vzz. These counts move charge from anions to cations, so they compare only between sites with like neighbours, and to about 0.03 electron. A positive imbalance makes Vzz more positive, but uneven p orbitals, which aren't counted, often outweigh it.", "At Sc, Hf1, Hf2, C1 and C2, a coarser mesh of k-points may change the gradient by up to a quarter, or by 0.04 × 10²¹ V/m² where it is small."]}, "run_times": {"this_property": ["r²SCAN single point with electric field gradients, 2 runs (8 atoms): 17 s (1,920 k-points) and 25 s (3,888 k-points) on 16 vCPUs (AMD EPYC).", "r²SCAN single point (8 atoms, 960 k-points): 17 s on 16 vCPUs (AMD EPYC).", "Together these used 16 vCPU-minutes."]}}